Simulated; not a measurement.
{"formula": "WN", "space_group": "P-6m2", "property": "dilute substitutional solute", "of": {"solute": "Ni"}, "method": {"name": "r²SCAN supercell, relaxed in a fixed cell and corrected for its strain", "program": "dft", "known_error": "In pure non-magnetic metals, plain r²SCAN missed 22 measured heats of solution by 0.13 eV on average and up to 0.5, 32 changes of volume by 0.6 Å³ and up to 3.8, with transition metals' the worst, and 18 bindings with a vacancy by 0.07 eV and up to 0.2, and all three heats at saturation were 0.3 to 0.7 eV too high; no compound was checked."}, "notes": ["One atom of Ni took the place of one of W or N in a supercell of 64 atoms that repeats every 9.5 Å, and the atoms were relaxed in the fixed cell. Each of two unlike sites was calculated.", "No site between the atoms was calculated. Each relaxation kept its starting symmetry, so a lower form with less would have been missed. Zero-point motion and the entropy of vibrations are left out.", "The values leave out spin–orbit coupling.", "The remaining notes are on the crystal's structure and ground state.", "A real form can lie above another if it is made at high pressure or temperature. DFT can also misrank two forms, as r²SCAN puts rutile above anatase, and hcp Co above bcc."], "structure": {"cell": {"a": 2.852, "c": 2.891}, "sites": [["W", "1a", 0, 0, 0], ["N", "1d", "1/3", "2/3", 0.5]], "relaxed_in": "r²SCAN", "starting_structure": "a calculated one from the Materials Project"}, "values": {"replaces": "W", "heat_of_solution_from_its_element_eV": -1.15, "chemical_potential_of_the_replaced_atom_for_that_heat_from_its_element_eV": 0.0, "heat_of_solution_at_saturation_eV": -1.05, "change_of_volume_Å3_per_solute_atom": -1.7}, "ground_state": {"method": "r²SCAN", "program": "dft", "energy_above_hull_meV_per_atom": 326, "magnetic_order": "none"}, "notes_on_the_results": {"notes": ["Its heat of solution on W is −1.15 eV, counted from ferromagnetic fcc Ni (space group Fm-3m), so dissolving it gives off heat. By these energies the host can't form from its gas at 1000 K and 1 bar, so that is in the growth that needs the least of it, with a chemical potential, counted from the element at 0 K, of 0.00 eV for W, in equilibrium with elemental W. It would be 0.01 eV on N. At saturation the heat on W is −1.05 eV, with chemical potentials, counted from the elements at 0 K, of −0.09 eV for Ni and 0.00 eV for W, in equilibrium with elemental W and solid WNi₃ (structure by analogy). With little or no cost even then, it may dissolve far beyond the dilute limit, or form a compound that isn't listed. The host lies 313 meV per atom above its competing phases, which set the chemical potentials. Its own atoms' are on average that much higher, and one element's may be several times that, which would shift the heats.", "Relaxing moves the nearest atoms: 6 N by 0.08 Å outwards on average. By the cell's stress and the host's bulk modulus, each atom of Ni would shrink the crystal by 1.7 Å³, or 17% of a mean atom's volume. The Ni has next to no moment.", "The remaining notes are on the crystal's structure and ground state.", "The crystal lies 326 meV per atom above another structure of this formula, one from OQMD in space group Pm-3m."]}, "run_times": {"this_property": ["Choice of a supercell: 3 s on 16 vCPUs (AMD EPYC).", "r²SCAN single point, 3 runs (2 atoms, 6,912 k-points): 20 to 26 s each on 4 vCPUs (AMD EPYC), summing to 67 s.", "r²SCAN single point, 4 runs (64 atoms): from 46 s (3×3×3 k-mesh, spin-polarised) to 2.0 min (6×6×6 k-mesh) on 16 vCPUs (AMD EPYC), summing to 5.5 min.", "r²SCAN relaxation in a fixed cell, 4 runs (64 atoms, 3×3×3 k-mesh): from 39 s (5 steps) to 69 s (9 steps) on 16 vCPUs (AMD EPYC), summing to 3.3 min.", "Together these used 2.4 vCPU-hours.", "Its runs, timed or not, include those on the perfect crystal, but not any shared ones behind its elements' energies and its competing phases."]}}